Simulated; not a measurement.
{"formula": "C9H4Cl6O4", "space_group": "P2_1", "property": "effective masses", "method": {"name": "r²SCAN+rVV10 without spin–orbit coupling or phonons, as the bare bands' conductivity masses, averaged over each edge's carriers at 300 K", "program": "The DFT code and BoltzTraP2 26.3.1"}, "notes": ["A carrier's mass is the harmonic mean over directions.", "The distance to the next band is the least at one k-point, among the states within 0.1 eV of the edge.", "A density-of-states mass gives the effective density of states at 300 K, and can lie under the conductivity mass where a band isn't parabolic.", "Values are capped at 50 mₑ. A heavier mass is only rough, and the interpolation's noise can make it far too light.", "Coordinates of k are in the reciprocal axes of the conventional cell.", "The remaining notes are on the crystal's structure and ground state.", "In a crystal of molecules, the gap in r²SCAN+rVV10 was typically 35 to 45% narrower than by G₀W₀ in our tests."], "structure": {"cell": {"a": 7.356, "b": 7.81, "c": 11.836, "beta": 101.8}, "sites": [["C", "2a", 0.0825, 0, 0.287], ["C", "2a", 0.1672, 0.978, 0.1015], ["C", "2a", 0.1854, 0.1045, 0.2064], ["C", "2a", 0.1943, 0.8004, 0.1648], ["C", "2a", 0.2224, 0.8478, 0.2943], ["C", "2a", 0.3057, 0.0168, 0.0273], ["C", "2a", 0.341, 0.6901, 0.1289], ["C", "2a", 0.382, 0.0981, 0.2785], ["C", "2a", 0.4035, 0.9457, 0.3321], ["H", "2a", 0.0271, 0.9894, 0.05], ["H", "2a", 0.0636, 0.7307, 0.1403], ["H", "2a", 0.3351, 0.1136, 0.8839], ["H", "2a", 0.3759, 0.5664, -0.0049], ["O", "2a", 0.2351, 0.093, 0.9294], ["O", "2a", 0.2768, 0.6329, 0.0237], ["O", "2a", 0.4702, 0.9797, 0.0583], ["O", "2a", 0.4951, 0.659, 0.1862], ["Cl", "2a", 0.0825, 0.1002, 0.4206], ["Cl", "2a", 0.0963, 0.3091, 0.1679], ["Cl", "2a", 0.1488, 0.4454, 0.7765], ["Cl", "2a", 0.1861, 0.6767, 0.3819], ["Cl", "2a", 0.4138, 0.3693, 0.572], ["Cl", "2a", 0.4649, 0.7604, 0.715]], "relaxed_in": "r²SCAN+rVV10", "starting_structure": "a measured one from the Crystallography Open Database"}, "values": {"electron_mass_mₑ": 22, "electron_masses_by_direction_mₑ": {"along b": 12, "at 12° from [101]": 32, "at 15° from [10−1]": 42}, "electron_density_of_states_mass_mₑ": 16, "effective_density_of_conduction_states_at_300_K_per_cm3": 1.5e+21, "conduction_bottom_at": "zone-boundary point k = (0.5, 0, 0)", "distance_to_the_next_conduction_band_eV": 0.0, "hole_mass_mₑ": 25, "hole_masses_by_direction_mₑ": {"along b": 12, "along a": 31, "normal to the ab plane": "over 50"}, "hole_density_of_states_mass_mₑ": 11, "effective_density_of_valence_states_at_300_K_per_cm3": 9.1e+20, "valence_top_at": "Γ", "distance_to_the_next_valence_band_eV": 0.0}, "ground_state": {"method": "r²SCAN+rVV10", "program": "dft", "energy_above_hull_meV_per_atom": 182, "magnetic_order": "none"}, "notes_on_the_results": {"notes": ["Holes, whose edge lies at Γ: 11.6 mₑ along b, 30.9 along a and 390 normal to the ab plane, with a harmonic mean of 24.8. Their density-of-states mass, with all bands and valleys, is 11.0 mₑ. At the edge's own wavevector, the next band lies 0.12 eV lower. Among the states within 0.1 eV of the edge, that vertical distance falls to zero."], "on_the_method": {"known_error": "We have no test on crystals of molecules or on bands as narrow as its electrons' and holes', whose masses depend strongly on the functional, and whose real carriers often hop as small polarons."}}, "run_times": {"this_property": ["r²SCAN+rVV10 single point with band energies, 6 runs (46 atoms, 18 k-points): from 14 s (bands at 1 k-point) to 1.8 min (bands at 106 k-points) on 16 vCPUs, summing to 6.6 min.", "BoltzTraP2, band interpolation and Boltzmann transport (46 atoms, 8 bands, 238 irreducible k-points): 4 s on 4 vCPUs (AMD EPYC).", "Together these used 1.8 vCPU-hours."]}}